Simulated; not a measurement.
{"formula": "Nb3Ge", "space_group": "Pm-3n", "property": "relaxed structure and ground state", "method": {"name": "revPBE+D3", "program": "dft", "in_general": "The crystal is relaxed with density functional theory in a plane-wave PAW code, using revPBE+D3, with spin. That is revPBE, a GGA functional, with the D3(BJ) correction for dispersion forces. DFT starts from a learned potential's guess (PET-MAD or PET-OMat) where that lies near the starting structure, and from the starting structure too where the guess goes far. A few collinear magnetic orders are tried wherever a moment survives, and the relaxation keeps the starting symmetry unless such an order lowers it. All this is at 0 K, for perfectly ordered crystals, without zero-point energy, spin–orbit coupling or a Hubbard U."}, "values": {"volume_Å3_per_atom": 16.23, "density_g_per_cm3": 8.99, "formation_energy_eV_per_atom": -0.367, "band_gap_eV": 0.0, "magnetic_order": "none"}, "structure": {"cell": {"a": 5.064}, "sites": [["Nb", "6c", 0.25, 0, 0.5], ["Ge", "2a", 0, 0, 0]], "relaxed_in": "revPBE+D3", "starting_structure": "a calculated one from the Materials Project", "before_relaxation": {"space_group": "Pm-3n", "cell": {"a": 5.172}, "sites": [["Nb", "6c", 0.25, 0, 0.5], ["Ge", "2a", 0, 0, 0]]}}, "notes_on_the_results": {"notes": ["Relaxed Nb₃Ge: space group Pm-3n, 8 atoms in the primitive cell, 16.23 Å³ per atom, 8.99 g/cm³", "Neighbours: Nb has 10 Nb (2 at 2.53 and 8 at 3.10 Å) and 4 Ge at 2.83 Å. Ge has 12 Nb at 2.83 Å [icosahedron].", "Formation energy: −0.367 eV per atom, from bcc Nb (space group Im-3m) and Ge (space group Fd-3m).", "Magnetism: no moments. No lower state came from starting with parallel or opposed spins.", "Band gap (revPBE+D3): none, so it is a metal. The density of states at the Fermi level, averaged over about 0.1 eV, is 1.60 per eV per atom."]}, "run_times": {"this_calculation": ["revPBE+D3 single point, 11 runs: from 7 s (8 atoms, 5×5×5 k-mesh, spin-polarised) to 29 s (16 atoms, 128 k-points, spin-polarised, light settings) on 4 vCPUs (Intel Xeon), summing to 2.7 min.", "revPBE+D3 relaxation (8 atoms, 7×7×7 k-mesh, 5 steps): 10 s on 4 vCPUs (Intel Xeon).", "revPBE+D3 single point with band energies, 2 runs (8 atoms, 500 k-points, bands at 78 k-points): 9 to 11 s each on 4 vCPUs (Intel Xeon).", "s-dftd3, D3 dispersion energies at several volumes (8 atoms): 1 s on 4 vCPUs (AMD EPYC).", "Together these used 13 vCPU-minutes."]}}